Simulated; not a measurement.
{"formula": "Ti2NiRh", "space_group": "P4/mmm", "property": "magnetic ground state among collinear orders", "method": {"name": "r²SCAN", "program": "dft", "known_error": "On metals of V to Ni other than oxides and halides in our tests, it told rightly whether a magnet has a net moment or is an antiferromagnet in 82 of 96, made strong magnets' net moments 14% too large on average, and gave moments to 13 of 22 that have no magnetic order. Its competing phases and elements may have used any of our builds. Put on one zero, their energies agreed within 0.13 meV per atom in nine of ten, but about one magnetic run in fifty ended in another state."}, "notes": ["The moments are spins alone, and a site's is that within a sphere whose radius is about 0.4 of its atom's shortest bond.", "Plain r²SCAN's moments in the antiferromagnetic metals that we tested were about right where the measured ones are large, but 1 to 2 μB too high where those are about 2 μB or less. Plain r²SCAN also gives moments, small or large, to many metals that have no magnetic order."], "caution": "Some of these results are doubtful; see the notes after them.", "values": {"magnetic_order": "antiferromagnetic", "kind_of_order_is_decided_in_this_method": false, "net_moment_μB_per_formula_unit": 0.0, "site_moments_μB": {"Ni": [0.36, -0.36], "Rh": [0.03, -0.03]}, "list_of_orders": [{"order": "the ground state's order (spins opposed in all of the Ni–Ni pairs at 2.98 Å and none at 6.33 Å)", "energy_meV_per_magnetic_atom": -1.5}, {"order": "no moments", "energy_meV_per_magnetic_atom": 0}]}, "structure": {"cell": {"a": 2.987, "c": 6.292}, "sites": [["Ti", "2g", 0, 0, 0.2382], ["Ni", "1c", 0.5, 0.5, 0], ["Rh", "1d", 0.5, 0.5, 0.5]], "relaxed_in": "r²SCAN", "starting_structure": "a calculated one from the Alexandria database"}, "ground_state": {"method": "r²SCAN", "program": "dft", "energy_above_hull_meV_per_atom": 58}, "notes_on_the_results": {"notes": ["By their coarse meshes of k-points, the list's energies can be several meV off.", "The magnetic order is undecided, since the lowest states are too close to rank with confidence. The values are for one of them. Spins are opposed in all of the Ni–Ni pairs at 2.99 Å and in none at 4.22 Å. The spins form alternating (110) layers, 2.1 Å apart. Only some starts reach its moments, and DFT often gives such a metal moments that the real one lacks, so this one's may not be real.", "This is the lowest state found from nine collinear starts. The list's distances and energies, per Ni, are from rougher runs with fewer k-points, on the structure relaxed from parallel spins. With the two compared states relaxed and with the full k-points, this state lies 0.8 meV per Ni below the state without moments."]}}